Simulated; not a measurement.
{"formula": "Mg2CuIn", "space_group": "P6_3/mmc", "property": "orbital make-up of the electronic states", "method": {"name": "r²SCAN, with Löwdin's projections of the states", "program": "our DFT code", "known_error": "In our tests on 61 crystals, our DFT code and VASP agreed within 0.05 eV on a centre and 1 point on a share nine times in ten, but another choice of orbitals often changes a share by 10 to 60% of itself, and typically moves a centre by 0.1 eV, or by 0.3 for an early metal's d and 0.7 for a metal's p."}, "notes": ["Our DFT code projects the states on free atoms' orbitals, made orthogonal by Löwdin's method, and our own script averages over energy, so counts and shares are approximate.", "A shell's centre is the mean energy of the middle 80% of its filled states, over all its element's atoms, and its marks are the means around their 10% and 90% points. Its count includes its share of the bonds, so a formally empty shell has one too.", "Energies are from the Fermi level, and states are counted down to −12 eV, or −17 for In 5s and In 5p. A shell may have gaps between its marks, so its centre is a mean and needn't be a level. Weight in a distant band can pull a mark far out, and the centre too.", "Densities of states are of both spins, and are converged to about 5%, except beside narrow peaks and in dips. Those at the Fermi level are averaged over about 0.1 eV, so beside a steep edge they take in its tail.", "These states are calculated without spin–orbit coupling, which would split In 5p."], "caution": "Some of these results are doubtful; see the notes after them.", "structure": {"cell": {"a": 4.565, "c": 8.483}, "sites": [["Mg", "4f", "1/3", "2/3", 0.5774], ["Cu", "2c", "1/3", "2/3", 0.25], ["In", "2b", 0, 0, 0.25]], "relaxed_in": "r²SCAN", "starting_structure": "a calculated one from the Alexandria database"}, "values": {"filled_shells": {"Cu 3d": {"electrons_per_atom": 9.8, "centre_eV": -3.7, "lower_mark_eV": -4.2, "upper_mark_eV": -3.1}, "In 5s": {"electrons_per_atom": 1.5, "centre_eV": -6.16, "lower_mark_eV": -8.4, "upper_mark_eV": -2.3}, "In 5p": {"electrons_per_atom": 3.4, "centre_eV": -2.98, "lower_mark_eV": -5.9, "upper_mark_eV": -0.8}}, "states_at_the_fermi_level_per_eV_per_atom": 0.26, "mean_states_per_eV_per_atom_in_ranges_from_the_fermi_level": {"−1.5 to 0 eV": 0.28, "−0.3 to 0 eV": 0.2, "0 to 0.3 eV": 0.28, "0 to 1.5 eV": 0.32}, "shares_at_the_fermi_level_percent": {"In 5p": 44, "Cu 3d": 6, "In 5s": 3, "the rest": 46}, "states_at_the_fermi_level_per_eV_per_atom_of_its_element": {"Cu 3d": 0.067, "In 5s": 0.036, "In 5p": 0.46}}, "ground_state": {"method": "r²SCAN", "program": "our DFT code", "energy_above_hull_meV_per_atom": 42, "magnetic_order": "none"}, "notes_on_the_results": {"notes": ["Within 1.5 eV of the Fermi level the density of states, per eV and atom and averaged over about 0.1 eV, is highest (0.44) at the lower end of that range. Within 1.5 eV of the Fermi level it is lowest (0.17) at −0.25 eV.", "The rest of the states lies in shells that aren't named, such as most elements' outer s, or in no orbital, as between the atoms. At the Fermi level it is so large that the named shells are a poor description. Most metals' empty p shells aren't projected on, so their neighbours' counts and shares take in part of that weight."]}, "run_times": {"this_property": ["Our DFT code, r²SCAN single point with density of states (8 atoms, 405 k-points, 2,312-point k-mesh for the density of states): 36 s on 4 vCPUs (AMD EPYC)."]}}